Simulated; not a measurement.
{"formula": "C22H14Br2F4N6O2Zn", "space_group": "C2", "property": "spin–orbit splittings at the band edges", "method": {"name": "r²SCAN with spin–orbit coupling", "program": "dft", "known_error": "In our tests on 11 semiconductors with no atom heavier than tellurium, r²SCAN's split-off energies were typically 5% under the measured ones (in Carrier and Wei, arXiv:cond-mat/0403409), while its gaps are usually too narrow, and its spin splittings have had only one test against measurement (Sakano et al., arXiv:1205.3005)."}, "notes": ["The bands, and so the gap, were made self-consistent with spin–orbit coupling, with no atom moved.", "Coordinates of k are in the reciprocal axes of the conventional cell.", "The remaining notes are on the crystal's structure and ground state.", "In a crystal of molecules, the gap in r²SCAN+rVV10 was typically 35 to 45% narrower than by G₀W₀ in our tests."], "structure": {"cell": {"a": 13.254, "b": 5.301, "c": 16.362, "beta": 98.96}, "sites": [["Zn", "2a", 0, -0.0304, 0], ["C", "4c", 0.0836, 0.4853, 0.8238], ["C", "4c", 0.0904, 0.4874, 0.1999], ["C", "4c", 0.0934, 0.3012, 0.1407], ["C", "4c", 0.0823, 0.2936, 0.8818], ["C", "4c", 0.1092, 0.6379, 0.5995], ["C", "4c", 0.1549, 0.8329, 0.5626], ["C", "4c", 0.163, 0.4486, 0.6455], ["C", "4c", 0.1869, 0.6035, 0.2443], ["C", "4c", 0.1843, 0.1541, 0.3812], ["C", "4c", 0.2304, 0.9586, 0.3429], ["C", "4c", 0.2389, 0.3386, 0.4279], ["O", "4c", 0.2281, 0.0357, 0.7667], ["N", "4c", 0.0059, 0.2058, 0.1003], ["N", "4c", -0.002, 0.5808, 0.7834], ["N", "4c", 0.1653, 0.7919, 0.2956], ["H", "4c", 0.0891, 0.8156, 0.2957], ["H", "4c", 0.1086, 0.9751, 0.5271], ["H", "4c", 0.124, 0.2989, 0.6727], ["H", "4c", 0.155, 0.5645, 0.8114], ["H", "4c", 0.1645, 0.2316, 0.1244], ["H", "4c", 0.1521, 0.2124, 0.9143], ["H", "4c", 0.1986, 0.4854, 0.4556], ["Br", "4c", 0.156, 0.7592, 0.0164], ["F", "4c", 0.0063, 0.6312, 0.5899], ["F", "4c", 0.0809, 0.1579, 0.3705]], "relaxed_in": "r²SCAN+rVV10", "starting_structure": "a measured one from the Crystallography Open Database"}, "values": {"r²SCAN_gap_without_the_coupling_eV": 2.51, "r²SCAN_gap_with_the_coupling_eV": 2.5, "valence_top_at": "near k = (0.42, 0.42, 0.08)", "conduction_bottom_at": "Γ", "valence_spin_splitting_meV": 6, "conduction_spin_splitting_meV": 0, "conduction_spin_splitting_coefficient_α_eV_Å": "under 0.05"}, "ground_state": {"method": "r²SCAN+rVV10", "program": "dft", "energy_above_hull_meV_per_atom": 294, "magnetic_order": "none"}, "notes_on_the_results": {"notes": ["Without the coupling, neither edge is a threefold level that lies clear of the other bands, so no split-off energy is given.", "Spins at the valence edge: the band's two branches lie 6.0 meV apart. The edge lies 0.110 Å⁻¹ from the zone-boundary point k = (0.5, 0.5, 0), where time reversal makes them meet, and 6.9 meV higher than the band there. That is more than the splitting, so the edge has been moved by something else, and no linear coefficient describes it. Close to that point the band's branches part by 2αk, with α of 0.08 eV Å roughly along [2 2 1] and next to nothing across it, which doesn't count as the edge's.", "Spins at the conduction edge: the band's two branches lie within 1 meV of each other. Near Γ they have no splitting that is linear in k, or one with a coefficient under 0.05 eV Å. The fit gives about 0.005, which is too small to be resolved here.", "The remaining notes are on the crystal's structure and ground state.", "Its volume ends 9% smaller than in the measured structure from which it began. The calculation leaves out thermal and zero-point expansion."]}, "run_times": {"this_property": ["r²SCAN single point, 2 runs (51 atoms): 13 s (80 k-points) and 15 s (25 k-points) on 16 vCPUs.", "r²SCAN single point with band energies, 2 runs (51 atoms, 25 k-points): 20 s (bands at 43 k-points) and 50 s (bands at 64 k-points) on 16 vCPUs.", "r²SCAN+SOC single point with band energies (51 atoms, 25 k-points, with a search for the band edges over many further k-points): 2.7 min on 16 vCPUs (Intel Xeon).", "Together these used 70 vCPU-minutes."]}}